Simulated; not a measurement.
{"formula": "Fe3Co5", "space_group": "I4mm", "property": "electric field gradients and quadrupole couplings", "method": {"name": "r²SCAN", "program": "dft", "known_error": "In our tests on 74 crystals, none a known magnet or with a U, 83 quadrupole couplings lay typically 10% from the measured ones, but small ones can be far off, and in four salts with nearly degenerate d orbitals Fe's Mössbauer splittings were mostly 1.6 to 3 times too large."}, "notes": ["The gradients are for atoms at rest. Vzz is the tensor's principal value of largest size. A coupling is the size of eQVzz/h, for the isotope's tabulated quadrupole moment Q (Stone, IAEA, INDC(NDS)-0833, 2021). A site's number counts its element's sites in the structure's order.", "The gradients are those of the magnetic state, whose order, uneven filling of the orbitals or slight distortion can give a site a gradient or an asymmetry that the structure's symmetry forbids. Where it makes a site's atoms differ, the largest is given. An NQR line leaves out the hyperfine field of that order, which would split it.", "The remaining notes are on the crystal's structure and ground state.", "r²SCAN puts the magnetic metals Cr, Fe and Co too low in energy beside many of their compounds, so one that has been made can seem unstable, most of all where that element is among its competing phases.", "r²SCAN can give a metal moments that are too large, or that the real one lacks, and can choose the wrong order."], "caution": "Some of these results are doubtful; see the notes after them.", "structure": {"cell": {"a": 3.983, "c": 11.387}, "sites": [["Fe", "2a", 0, 0, 0], ["Fe", "4b", 0, 0.5, 0.1323], ["Co", "2a", 0, 0, 0.2558], ["Co", "2a", 0, 0, 0.5048], ["Co", "2a", 0, 0, 0.7541], ["Co", "4b", 0, 0.5, 0.3813]], "relaxed_in": "r²SCAN", "starting_structure": "a calculated one from the Alexandria database"}, "values": {"sites": {"Fe1": {"Vzz_1e21_V_per_m2": -0.66, "asymmetry": 0.0}, "Fe2": {"Vzz_1e21_V_per_m2": -0.46, "asymmetry": 0.35}, "Co1": {"Vzz_1e21_V_per_m2": 0.51, "asymmetry": 0.0, "Vzz_axis": "along c", "isotope": "59Co", "quadrupole_coupling_size_MHz": 5.23, "highest_NQR_line_MHz": 1.12}, "Co2": {"Vzz_1e21_V_per_m2": 0.65, "asymmetry": 0.0, "Vzz_axis": "along c", "isotope": "59Co", "quadrupole_coupling_size_MHz": 6.64, "highest_NQR_line_MHz": 1.42}, "Co3": {"Vzz_1e21_V_per_m2": -0.09, "asymmetry": 0.0, "Vzz_axis": "along c", "isotope": "59Co", "quadrupole_coupling_size_MHz": 0.892, "highest_NQR_line_MHz": 0.191}, "Co4": {"Vzz_1e21_V_per_m2": 0.95, "asymmetry": 0.21, "Vzz_axis": "at right angles to c", "isotope": "59Co", "quadrupole_coupling_size_MHz": 9.61, "highest_NQR_line_MHz": 2.05}}}, "ground_state": {"method": "r²SCAN", "program": "dft", "energy_above_hull_meV_per_atom": 58, "magnetic_order": "ferromagnetic"}, "notes_on_the_results": {"notes": ["By Löwdin's projections, Co1's d orbitals hold 7.74 electrons, and dxy + dx²−y² − (dxz + dyz)/2 − dz² is +0.01, with z along the axis of Vzz; Co2's d orbitals hold 7.72 electrons, and dxy + dx²−y² − (dxz + dyz)/2 − dz² is +0.01, with z along the axis of Vzz; Co4's d orbitals hold 7.72 electrons, and dxy + dx²−y² − (dxz + dyz)/2 − dz² is +0.03, with z along the axis of Vzz. These counts move charge from anions to cations, so they compare only between sites with like neighbours, and to about 0.03 electron. A positive imbalance makes Vzz more positive, but uneven p orbitals, which aren't counted, often outweigh it.", "At Fe1 and Fe2, a coarser mesh of k-points may change the gradient by up to a quarter, or by 0.04 × 10²¹ V/m² where it is small.", "The remaining notes are on the crystal's structure and ground state.", "Another structure of this formula, one from Alexandria in space group Cmmm, lies 44 meV per atom below the crystal."]}, "run_times": {"this_property": ["r²SCAN single point with electric field gradients, 2 runs (8 atoms, spin-polarised): 85 s (2,048 k-points) and 2.5 min (4,608 k-points) on 16 vCPUs (Intel Xeon).", "r²SCAN single point (8 atoms, 972 k-points, spin-polarised): 3.0 min on 4 vCPUs (Intel Xeon).", "Together these used 75 vCPU-minutes."]}}